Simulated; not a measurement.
{"formula": "Ba3ZnIn", "space_group": "P2_1/c", "property": "Bader charges", "method": {"name": "r²SCAN, with Bader's analysis of the density", "program": "our DFT code", "known_error": "In our tests on over 100 crystals, our DFT code's and VASP's mean charges of an element differed by 0.01 e in the median, and by about 0.3 e at most, in perchlorates, where our DFT code's match a calculation with all the electrons."}, "notes": ["Sites are numbered by element in the order of the structure's list, and are given only where an element's atoms differ by 0.05 e or more.", "A Bader charge is not an oxidation state: in a salt it's usually smaller, and in an alloy it also counts how the atoms share the space.", "Our own script averages the atoms' charges, and gives any maximum of the density on a bond between two like atoms of a non-metal or metalloid to those atoms.", "Electrons between the atoms, as in an electride, count as an atom's unless the density has a maximum there.", "The remaining notes are on the crystal's structure and ground state.", "r²SCAN can give a metal moments that are too large, or that the real one lacks, and can choose the wrong order."], "caution": "The crystal's structure or ground state is in some doubt; see the notes after the results.", "values": {"mean_charges_e": {"Ba": 0.89, "Zn": -1.3, "In": -1.36}, "charges_of_unlike_sites_e": {"Ba1": 1.06, "Ba2": 0.86, "Ba3": 0.74}, "mean_basin_volumes_Å3": {"Ba": 42.0, "Zn": 47.0, "In": 49.8}}, "structure": {"cell": {"a": 10.836, "b": 6.915, "c": 13.487, "beta": 118.19}, "sites": [["Ba", "4e", 0.0436, 0.1118, 0.162], ["Ba", "4e", 0.3239, 0.6643, 0.1639], ["Ba", "4e", 0.3669, 0.2068, 0.9668], ["Zn", "4e", 0.2692, 0.6878, 0.8882], ["In", "4e", 0.0489, 0.1065, 0.4292]], "relaxed_in": "r²SCAN", "starting_structure": "a calculated one from the Alexandria database"}, "ground_state": {"method": "r²SCAN", "program": "our DFT code", "energy_above_hull_meV_per_atom": 91, "magnetic_order": "ferromagnetic", "kind_of_order_is_decided_in_this_method": false}, "notes_on_the_results": {"notes": ["The remaining notes are on the crystal's structure and ground state.", "Another structure of this formula, one from Alexandria in space group Cmcm, lies 59 meV per atom below the crystal.", "The magnetic order is undecided, since a rougher run with opposed spins, which are slight within the atomic spheres, ended near or below parallel spins and wasn't followed up."]}, "run_times": {"this_property": ["Our DFT code, r²SCAN single point with Bader charges, 2 runs (20 atoms, 100 k-points, spin-polarised): 11 to 19 min each on 16 vCPUs (Intel Xeon).", "Our DFT code, r²SCAN single point with Bader charges, with its SCF unconverged (20 atoms, 100 k-points, spin-polarised): 18 min on 16 vCPUs (Intel Xeon).", "Together these used 13 vCPU-hours."]}}